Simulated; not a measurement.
{"formula": "Ni7Al", "space_group": "Fm-3m", "property": "magnetic moments under pressure", "method": {"name": "r²SCAN, from cells of slightly less and more volume with the shape and atoms relaxed, at 0 K", "program": "dft", "known_error": "In our tests of r²SCAN on three strongly magnetic metals, the net moment's fall with pressure was within 12% of the measured one in two of them, but three times too small in YFe₂, and in 29 crystals whose d ln m/d ln V was 1 or more, another meta-GGA found no magnetic order in half, and typically differed by a factor of two in the rest."}, "notes": ["The remaining notes are on the crystal's structure and ground state.", "r²SCAN can give a metal moments that are too large, or that the real one lacks, and can choose the wrong order."], "caution": "Some of these results are doubtful; see the notes after them.", "values": {"log_moment_slope_with_log_volume": 1.04, "hydrostatic_bulk_modulus_GPa": 206}, "structure": {"cell": {"a": 7.008}, "sites": [["Ni", "4a", 0, 0, 0], ["Ni", "24d", 0, 0.25, 0.25], ["Al", "4b", 0.5, 0.5, 0.5]], "relaxed_in": "r²SCAN", "starting_structure": "a calculated one from the Alexandria database"}, "ground_state": {"method": "r²SCAN", "program": "dft", "energy_above_hull_meV_per_atom": 23, "magnetic_order": "ferromagnetic"}, "notes_on_the_results": {"notes": ["With 2% less and more volume (steps of 0.02 in ln V), and the shape and atoms relaxed, in the same magnetic order, the pressure changes by +4.33 and −3.92 GPa, which is a bulk modulus of 206 GPa.", "The integral of the spin density's size, which is 0.63 μB per atom, changes by −2.18% when squeezed and by +1.99% when stretched, so d ln m/d ln V is 1.04. The net moment changes by −0.077 and +0.068 μB per formula unit.", "Its elastic constants give a hydrostatic bulk modulus of 195 GPa instead, so the modulus and any slopes are rough.", "The remaining notes are on the crystal's structure and ground state.", "Another structure of this formula, one from Alexandria in space group I4/mmm, lies 6 meV per atom below the crystal."]}, "run_times": {"this_property": ["r²SCAN relaxation in a fixed cell, 3 runs (8 atoms, 1,024 k-points, spin-polarised, 1 step): 8 to 10 s each on 16 vCPUs (AMD EPYC), summing to 26 s."]}}